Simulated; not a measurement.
{"title": "SnCl₃* + H* → SnCl₂* + HCl(g), at two bonded surface atoms (Ge–SnCl₃ and Ge–H) on otherwise H-covered Ge(110)", "sort": "elimination from an adsorbed fragment", "process": "epitaxy on Ge from the vapour, or its doping, pretreatment or contamination", "equation": "SnCl₃* + H* → SnCl₂* + HCl(g)", "surface": "H-covered Ge(110): unreconstructed. Each dangling bond bears H, except at the reacting site. The site is two bonded surface atoms (Ge and Ge), of which the first bears SnCl₃ and the second H. In the equation, * marks a group on the surface.", "series": [{"series": "elimination from an adsorbed fragment, as the reaction changes (crystal: Ge; face: (110); cover of the other sites: H; site: two bonded surface atoms)", "what_changes": "the reaction", "here": "SnCl₃* + H* → SnCl₂* + HCl(g), at two bonded surface atoms (Ge–SnCl₃ and Ge–H)"}, {"series": "elimination from an adsorbed fragment, as the crystal changes (reaction: SnCl₃* + H* → SnCl₂* + HCl(g); face: (110); cover of the other sites: H; site: two bonded surface atoms)", "what_changes": "the crystal", "here": "Ge, at two bonded surface atoms (Ge–SnCl₃ and Ge–H)"}, {"series": "elimination from an adsorbed fragment, as the face changes (reaction: SnCl₃* + H* → SnCl₂* + HCl(g); crystal: Ge; cover of the other sites: H)", "what_changes": "the face", "here": "(110), at two bonded surface atoms (Ge–SnCl₃ and Ge–H)"}], "method": {"slab": "The slab has 5 atomic layers, and was built at the bulk's r²SCAN+rVV10 lattice constants. Its lowest layer is held, as is the underside's ending of H. The top's reconstruction and cover were chosen, and weren't tested against others. For this record DFT relaxed all but the 24 held atoms of the slab's 87 (SnGe₆₀H₂₃Cl₃), in a periodic cell of 12.00 by 11.31 Å at 90° (1.36 nm²) that is 25 Å high.", "dft": "Plane-wave PAW DFT in our DFT code, with a cutoff of 510 eV (around which the plane waves fade out), a 2×2 mesh of k-points shifted from Γ by 0.5 and 0.5 of a step, Gaussian smearing of 0.02 eV and a dipole correction. Each gas is one molecule in a box, at the same cutoff. Structures were converged on r²SCAN+rVV10's own forces, to 0.03 eV/Å unless a doubt says otherwise, by our optimiser, in which a learned potential only chooses the next point. Each energy is then a single point with a search for lower electronic states, magnetic ones included. The values in HSE06-D3(BJ), rev-vdW-DF2 and RPBE are such single points on r²SCAN+rVV10's structures, and not those methods' own minima or saddles. RPBE has no dispersion term, so can put a state that dispersion binds, as it does a large adsorbed molecule, far too high.", "search": "Paths were searched with the potential PET-MAD (PET-MAD-S 1.6, learned from r²SCAN without spin), with D3(BJ) added. From 6 choices of reacting atoms it relaxed 97 poses with the bonds half made, tried to climb from 6 of them to saddles, and drove the bonds from 10 other starts, and found 11 paths, repeats included. The choices were of these sorts: the group's Cl leaves with the other site's H; the group's Cl leaves with the other site's H, and its Sn atom bonds to that site. 2 of the lowest paths were then tried in DFT. The record gives one that runs downhill from the gas if there is one, and otherwise the lowest, preferring those without side reactions. A lower path, or another reaction altogether, may exist.", "clusters": "A value “on a cluster” is the slab's in HSE06-D3(BJ), plus the named method's less HSE06-D3(BJ)'s on H13Cl3Ge5Sn, which is cut from each structure around the reacting atoms, with H on its 10 cut bonds. A gas is its own cluster. Those runs are our DFT code's, all-electron and scalar-relativistic, with the functionals in x2c-TZVPPall with added diffuse functions, and with no counterpoise correction. Whatever the cluster leaves out, such as most of a molecule's binding by dispersion, stays the hybrid's. As a test of the cut, the change from r²SCAN+rVV10 to HSE06-D3(BJ) in the reaction energy differs by 0.01 eV between cluster and slab, or 1% of that value.", "zero_point_terms": "They are harmonic, from the vibrations of 10 atoms at and around the reacting bonds, with all the others held. Each is for r²SCAN+rVV10's own states, and needn't suit a method whose value is between others.", "warnings": "The optimiser's points go through the program's interface for dynamics, which can warn of a trajectory's energy whenever the search jumps to an unrelated structure. A real change of electronic state at a given structure shows against its single point, and is then listed as a doubt."}, "known_errors": ["This sort of step hasn't been checked against measurements. Where 17 of our saddles' energies from the gas were set against experiments, mostly for small molecules on silicon and metals, r²SCAN+rVV10 was off by 0.38 eV on average (70% of their mean size), and too low in 16. On the same structures the error was 0.30 eV (55%) in rev-vdW-DF2, 0.28 eV (51%) in RPBE.", "In 94 random steps of this kind, a second search with two to four times the tries found a path more than 0.1 eV lower, or one with no barrier, in 6, where barriers averaged 1.0 eV. Six slower ones hadn't ended, and neither search can find a mechanism that wasn't among its routes.", "On our structures, mostly of non-metals, VASP's single points repeated 133 of r²SCAN+rVV10's barriers to 0.008 eV on average (1% of their mean size), and 159 reaction energies to 0.012 eV (1%). A finer k-mesh moved such values by under 0.01 eV on average (under 1%), and by 0.17 eV at most.", "Energies are electronic ones, extrapolated to no smearing, with no zero-point, thermal or entropy terms and no spin–orbit coupling. They hold for this slab and coverage, and the slab's size wasn't varied for this case."], "doubts": ["Some of these results are doubtful; see the notes after them."], "reacting_bonds": {"site_and_mechanism": "the group's Cl leaves with the other site's H", "bonds_to_form": ["Cl86–H83"], "bonds_to_break": ["Sn84–Cl86", "Ge4–H83"]}, "outcome": "No saddle was found. The atoms were dragged into the product's bonding, and fell out of it when they were let go. So as far as it was followed, the step needs only the rise to the products apart. The rest of the way to the gas wasn't calculated.", "values": [{"quantity": "rise with no saddle", "definition": "The energy of the products apart less that of the surface before the step. r²SCAN+rVV10 found no saddle on the way. The other methods didn't test for one.", "eV": {"r²SCAN+rVV10": 2.05, "HSE06-D3(BJ)": 2.04, "rev-vdW-DF2": 1.53, "RPBE": 1.29, "ωB97M-V on a cluster": 2.18}, "agreement": "The slab's 3 methods with dispersion span 0.52 eV, or 25% of r²SCAN+rVV10's value.", "zero_point_term_to_add_eV": {"r²SCAN+rVV10": -0.07}}, {"quantity": "reaction energy", "definition": "The energy of the products apart less that of the surface before the step. It's negative where the step releases energy. The surface after was relaxed from this path's end, and may not be in its lowest form.", "eV": {"r²SCAN+rVV10": 2.05, "HSE06-D3(BJ)": 2.04, "rev-vdW-DF2": 1.53, "RPBE": 1.29, "ωB97M-V on a cluster": 2.18}, "agreement": "The slab's 3 methods with dispersion agree on the sign, and span 0.52 eV, or 25% of r²SCAN+rVV10's value. RPBE, without dispersion, has the same sign as r²SCAN+rVV10.", "zero_point_term_to_add_eV": {"r²SCAN+rVV10": -0.07}}, {"quantity": "reaction energy to the lowest product found"}], "states": {"about": "All of these are r²SCAN+rVV10's, unless a key names another method. An atom's number is its place in the cell, and a bonded neighbour is any atom within about 1.3 times the sum of the covalent radii, which at a saddle can be a mere contact. Energies count from the surface before the step, with any arriving gas far away. Stiff vibrations are the harmonic ones above 1300 cm⁻¹, of the atoms around the reacting bonds alone. Bader's charges are left out where their basins were doubtful, and on a slab with covalent bonds between like atoms, where their signs can mislead. Löwdin's are on another scale, and are too positive by the electrons that their orbitals miss, as their mean shows. A slab's gap and edges are those of the whole thin slab at its k-points, surface states and underside included, so they aren't the material's own. Those points omit Γ, so they can overstate even the slab's gap, and serve only to compare states. Where a molecule has no bound empty level, its LUMO is a state of its box. The dipole is the whole cell's, and is positive where its positive end is on top.", "in_order": [{"state": "the surface before the step", "is": "a minimum", "energy_eV": 0.0, "lengths_Å": {"Cl86–H83": 3.31, "Sn84–Cl86": 2.35, "Ge4–H83": 1.54}, "stiff_vibrations_per_cm": [2068, 2070], "bonded_neighbours_Å": {"Ge4": "H83 1.54, Ge7 2.43, Ge16 2.44, Ge8 2.44", "H83": "Ge4 1.54", "Sn84": "Cl87 2.35, Cl86 2.35, Cl85 2.35, Ge8 2.67", "Cl86": "Sn84 2.35"}, "loewdin_charges_e": {"Ge4": 0.11, "H83": -0.01, "Sn84": 0.99, "Cl86": -0.32, "mean of all atoms": 0.03}, "gap_eV": {"r²SCAN+rVV10": 1.85, "HSE06-D3(BJ)": 2.24}, "band_edges_from_the_vacuum_eV": {"r²SCAN+rVV10": {"highest_filled": -5.88, "lowest_empty": -4.03}, "HSE06-D3(BJ)": {"highest_filled": -6.06, "lowest_empty": -3.83}}, "dipole_e_Å": -0.68}, {"state": "the path's start", "is": "a minimum", "energy_eV": 0.0, "lengths_Å": {"Cl86–H83": 3.31, "Sn84–Cl86": 2.35, "Ge4–H83": 1.54}}, {"state": "the path's end", "is": "no minimum, but the point to which the atoms were dragged", "energy_eV": 1.96, "lengths_Å": {"Cl86–H83": 1.28, "Sn84–Cl86": 4.6, "Ge4–H83": 3.88}, "other_bonds_since_the_reactants": "H81–Sn84 formed"}, {"state": "the surface after the step", "is": "a minimum", "stiff_vibrations_per_cm": [2014], "bonded_neighbours_Å": {"Ge4": "Ge7 2.49, Ge8 2.52, Ge16 2.55", "Sn84": "H81 2.10, Cl87 2.35, Cl85 2.36, Ge8 2.79"}, "loewdin_charges_e": {"Ge4": -0.09, "Sn84": 0.87, "mean of all atoms": 0.03}, "gap_eV": {"r²SCAN+rVV10": 0.86, "HSE06-D3(BJ)": 1.17}, "band_edges_from_the_vacuum_eV": {"r²SCAN+rVV10": {"highest_filled": -5.51, "lowest_empty": -4.65}, "HSE06-D3(BJ)": {"highest_filled": -5.65, "lowest_empty": -4.48}}, "dipole_e_Å": -0.43, "other_bonds_since_the_reactants": "H81–Sn84 formed"}, {"state": "the leaving gas", "is": "a molecule of HCl", "lengths_Å": {"Cl86–H83": 1.28}, "stiff_vibrations_per_cm": [2972], "bonded_neighbours_Å": {"H83": "Cl86 1.28", "Cl86": "H83 1.28"}, "loewdin_charges_e": {"H83": 0.28, "Cl86": -0.19, "mean of all atoms": 0.05}, "homo_lumo_gap_eV": {"r²SCAN+rVV10": 7.77, "HSE06-D3(BJ)": 8.29}}]}, "structures": {"about": "Positions in Å of the reacting groups and the atoms that hold them, with the vacuum along +z. The slab is periodic in its plane, so two bonded atoms may be printed a cell apart. The minima and saddles are r²SCAN+rVV10's.", "the path's start": "Ge4 1.97 4.24 15.20; Ge7 -0.01 5.65 15.21; Ge8 4.00 5.61 15.14; Ge16 2.01 2.82 13.22; H81 6.11 8.97 16.40; H83 2.02 3.35 16.45; Sn84 4.00 6.64 17.60; Cl85 4.00 8.86 18.38; Cl86 2.13 5.75 18.72; Cl87 5.85 5.74 18.73", "the surface after the step": "Ge4 1.97 4.01 15.70; Ge7 0.11 5.60 15.22; Ge8 3.89 5.50 15.06; Ge16 2.03 2.95 13.38; H81 5.82 8.82 16.35; Sn84 4.66 7.25 17.10; Cl85 3.53 8.66 18.62; Cl87 6.20 6.30 18.60"}, "notes_on_the_results": {"doubts": ["On this path the group's Sn atom doesn't bond to the site that has lost its H. So the path's reaction energy, and any reverse barrier, are those of a form that lies well above the lowest product.", "This path's product lies 0.9 eV above the lowest that was found in r²SCAN+rVV10, so the rise to it is this path's alone, and the step's may be far lower."]}, "run_times": ["relaxations with the learned potential PET-MAD and D3(BJ) (87 atoms): 29 s on 8 vCPUs (AMD EPYC).", "search for the step's paths with the learned potential PET-MAD and D3(BJ) (87 atoms): 1,668 s on 16 vCPUs (AMD EPYC).", "r²SCAN+rVV10 relaxation in our DFT code, with the learned potential PET-MAD choosing the steps, 5 runs (85 to 87 atoms): 71 to 208 s each on 16 vCPUs (AMD EPYC, Intel Xeon).", "r²SCAN+rVV10 single point in our DFT code, with a search for lower electronic states, 9 runs (85 to 87 atoms): 127 to 1,546 s each on 16 vCPUs (AMD EPYC, Intel Xeon).", "r²SCAN+rVV10 search for saddles and their ends in our DFT code, with the learned potential PET-MAD choosing the steps (87 atoms): 5,100 s on 16 vCPUs (Intel Xeon).", "r²SCAN+rVV10 relaxation of a molecule in our DFT code, with the learned potential PET-MAD choosing the steps (2 atoms): 34 s on 8 vCPUs (Intel Xeon).", "r²SCAN+rVV10 single point of a molecule in our DFT code, with a search for lower electronic states (2 atoms): 36 s on 8 vCPUs (Intel Xeon).", "rev-vdW-DF2 single point of a molecule in our DFT code, with a search for lower electronic states (2 atoms): 18 s on 8 vCPUs (Intel Xeon).", "RPBE single point of a molecule in our DFT code, with a search for lower electronic states (2 atoms): 7 s on 8 vCPUs (Intel Xeon).", "HSE06-D3(BJ) single point of a molecule in our DFT code, with a search for lower electronic states (2 atoms): 20 s on 8 vCPUs (Intel Xeon).", "rev-vdW-DF2 single point in our DFT code, with a search for lower electronic states, 3 runs (85 to 87 atoms): 98 to 156 s each on 16 vCPUs (AMD EPYC).", "RPBE single point in our DFT code, with a search for lower electronic states, 3 runs (85 to 87 atoms): 61 to 281 s each on 16 vCPUs (AMD EPYC, Intel Xeon).", "HSE06-D3(BJ) single point in our DFT code, with a search for lower electronic states, 3 runs (85 to 87 atoms): 23 to 25 s each on one H100.", "r²SCAN+rVV10 force constants by finite differences in our DFT code, 2 runs (85 to 87 atoms): 526 to 808 s each on 16 vCPUs (AMD EPYC).", "r²SCAN+rVV10 force constants by finite differences in our DFT code (2 atoms): 31 s on 8 vCPUs (Intel Xeon).", "search for the lowest product with the learned potential PET-MAD and D3(BJ) (87 atoms): 205 s on 16 vCPUs (AMD EPYC).", "ωB97M-V single point in our DFT code, with a search for lower electronic states (85 atoms): 59 s on one H100.", "single points of a molecule or a capped cluster in HSE06-D3(BJ), ωB97M-V, r²SCAN+rVV10, in a triple-zeta basis, in our DFT code, 3 runs (2 to 22 atoms): 11 to 98 s each on 8 vCPUs (Intel Xeon)."]}